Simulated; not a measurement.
{"formula": "CoPt", "space_group": "P4/mmm", "property": "dilute substitutional solute", "of": {"solute": "Mn"}, "method": {"name": "r²SCAN supercell, relaxed in a fixed cell and corrected for its strain", "program": "dft", "known_error": "In pure non-magnetic metals, plain r²SCAN missed 22 measured heats of solution by 0.13 eV on average and up to 0.5, 32 changes of volume by 0.6 Å³ and up to 3.8, with transition metals' the worst, and 18 bindings with a vacancy by 0.07 eV and up to 0.2, and all three heats at saturation were 0.3 to 0.7 eV too high; no compound was checked; no magnet was checked in this functional."}, "notes": ["One atom of Mn took the place of one of Co or Pt in a ferromagnetic supercell of 64 atoms that repeats every 10.6 Å, and the atoms were relaxed in the fixed cell. Each of two unlike sites was calculated.", "No site between the atoms was calculated. Each relaxation kept its starting symmetry, so a lower form with less would have been missed. Zero-point motion and the entropy of vibrations are left out.", "The values leave out spin–orbit coupling.", "The remaining notes are on the crystal's structure and ground state.", "r²SCAN puts the magnetic metals Cr, Fe and Co too low in energy beside many of their compounds, so one that has been made can seem unstable, most of all where that element is among its competing phases.", "r²SCAN can give a metal moments that are too large, or that the real one lacks, and can choose the wrong order."], "structure": {"cell": {"a": 2.675, "c": 3.732}, "sites": [["Co", "1a", 0, 0, 0], ["Pt", "1d", 0.5, 0.5, 0.5]], "relaxed_in": "r²SCAN", "starting_structure": "a measured one from the Crystallography Open Database"}, "values": {"replaces": "Co", "heat_of_solution_from_its_element_eV": -1.16, "chemical_potential_of_the_replaced_atom_for_that_heat_from_its_element_eV": -0.1, "heat_of_solution_at_saturation_eV": 0.35, "change_of_volume_Å3_per_solute_atom": 3.4, "solute_moment_μB": 3.9}, "ground_state": {"method": "r²SCAN", "program": "dft", "energy_above_hull_meV_per_atom": 2, "magnetic_order": "ferromagnetic"}, "notes_on_the_results": {"notes": ["Its heat of solution on Co is −1.16 eV, counted from antiferromagnetic δ-Mn (space group Im-3m, lower in r²SCAN than its usual form), so dissolving it gives off heat. That is for the growth of the host that favours the solute most, with a chemical potential, counted from the element at 0 K, of −0.10 eV for Co, in equilibrium with solid CoPt₂ from Alexandria. It would be −0.16 eV on Pt, in the growth that favours each. At saturation the heat on Co is 0.35 eV, with chemical potentials, counted from the elements at 0 K, of −1.51 eV for Mn and −0.10 eV for Co, in equilibrium with solid Co₃Pt from the Materials Project and solid MnPt₃ from the Materials Project. The higher that is, the less dissolves.", "Relaxing moves the nearest atoms: 8 Pt by 0.02 Å outwards on average; 4 Co by 0.05 Å outwards on average. By the cell's stress and the host's bulk modulus, each atom of Mn would swell the crystal by 3.4 Å³, or 26% of a mean atom's volume. The Mn has a moment of 3.87 μB, along the host's. It changes the crystal's net moment by +1.54 μB."]}, "run_times": {"this_property": ["Choice of a supercell: 5 s on 16 vCPUs (Intel Xeon).", "r²SCAN single point, 3 runs (2 atoms, 6,144 k-points, spin-polarised): 11 to 41 s each on 4 vCPUs, summing to 93 s.", "r²SCAN single point, 6 runs (64 atoms, spin-polarised): from 56 s (16 k-points) to 5.7 min (192 k-points) on 16 vCPUs, summing to 17 min.", "r²SCAN relaxation in a fixed cell, 5 runs (64 atoms, 16 k-points, spin-polarised): from 67 s (4 steps) to 2.0 min (5 steps) on 16 vCPUs (AMD EPYC), summing to 8.0 min.", "Together these used 6.7 vCPU-hours.", "Its runs, timed or not, include those on the perfect crystal, but not any shared ones behind its elements' energies and its competing phases."]}}